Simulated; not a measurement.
{"material": "amorphous SiO₂/largely crystalline HfO₂ with an oxide layer of 75% Dy and 25% Sn", "family": "dipole layers between amorphous silica and largely crystalline hafnia", "design": {"dopant": "Dy", "codopant": "Sn", "share": 25}, "added_cations_1e14_per_cm2": {"Dy": 5.44, "Sn": 1.81}, "method": "Learned potentials made this structure. NEP89 quenched the two films, and PET-MAD relaxed them, and then, with every mass set to 25 u, melted the middle of the stack at 5000 K, held it at 3200 K for 4.5 ps, cooled it to 1400 K in 9 ps and then to 100 K, and relaxed it. r²SCAN in our DFT code at 500 eV (PAW, Γ point, dipole correction) then relaxed it for up to 12 steps, towards 0.12 eV/Å. Atoms tagged 0 stayed where the potentials put them, and those tagged 2 moved as one body. The undoped stacks' and crystalline oxides' values were calculated beforehand in our DFT code, with the same PAW files. A threshold shift is the vacuum step of a blank, which is the same stack with a layer of HfO₂, less this stack's. The learned potential is poor for open 4f shells, so it melted Y in place of Dy, and only the DFT relaxation tells the two apart. There Dy is trivalent, with its 4f electrons held in the core, so their levels are left out of the gap.", "check_against_measurements": "This method missed its check: for six elements, differences between mean shifts were 0.32 V off, where 0.25 was allowed and predicting no change gives 0.44. That supports a large change's direction, and not its size. The other quantities are unchecked. Measured with Dy alone, in other stacks: about −0.25 V from a 1 nm cap, of which an unknown share reached the interface (Van Elshocht et al., Journal of Vacuum Science and Technology B 27, 209, 2009). No measured shift was compared for Sn.", "limits": "There is no silicon channel, gate metal or fixed charge, and the layer was put at the interface by hand. The potentials have no explicit long-range electrostatics. PET-MAD's energies favour large dipoles more than r²SCAN's do, so it probably exaggerates differences between layers. The slab's free faces can set its gap. The melt's height is fixed by an assumed volume for each oxide, which the added thickness mostly repeats.", "note": "This is one small glass. Its step scatters from glass to glass by 0.6 to 1.2 V, depending on the layer, so only the mean of many is a prediction. A state's shares are as our DFT code divides it among the atoms, and another division would give other shares.", "caution": "Some of these results are doubtful; see the notes after them.", "zero_of_the_shifts": "The blank only adds HfO₂ to HfO₂, which should shift nothing, yet its vacuum step lies 0.26 ± 0.05 V from that of the stack with no layer, for an unknown cause. So the zero of these shifts is unsure by about that much, and those from the blank were mostly more negative than the measured ones. This layer's mean shift is negative from the blank and positive from the stack with no layer, so the calculation doesn't show which way it moves a threshold.", "threshold_shift_of_all_cells_V": {"mean": -0.245, "standard_error": 0.073, "cells": 123, "mean_from_the_stack_with_no_layer": 0.01}, "r2SCAN": {"vacuum_step_hafnia_less_silica_eV": -1.405, "slab_gap_eV": 3.762, "highest_filled_state_shares": {"O": 0.94, "Si": 0.02, "Hf": 0.01, "Sn": 0.0, "Dy": 0.03}, "lowest_empty_state_shares": {"O": 0.58, "Si": 0.03, "Hf": 0.05, "Sn": 0.3, "Dy": 0.05}, "threshold_shift_V": -0.255, "largest_force_left_eV_per_angstrom": 0.093, "dopants": {"Dy": {"effective_coordination_number": 5.13, "oxygen_bond_angstrom": 2.221, "share_of_its_oxygens_on_Si": 0.26, "share_of_its_oxygens_on_Hf": 0.61}, "Sn": {"effective_coordination_number": 4.7, "oxygen_bond_angstrom": 2.004, "share_of_its_oxygens_on_Si": 0.2, "share_of_its_oxygens_on_Hf": 0.5}}, "Si_O_Si_bridges": 43, "oxygens_on_one_Si": 10, "O_O_bonds": 0}, "structure_from_the_learned_potentials": {"cell_angstrom": [10.5, 10.5, 29.0], "elements": "O O O O O O Si O O O O Si O Si O O O O O O Si Si O O O Si O O Si Si O O Si O O O Si Si O O O Si O Si O Si O O O O O Si Si Si O O Si Si O Si O Si O Si O O O Si O O O Si O Hf Hf O O Hf O Hf Hf O O Hf O O Hf O O O O O Hf Hf Hf O O O O O O Hf O Hf O O O Hf O Hf O Hf Hf Hf O O Hf O O O O O O Hf O O O O O O O O Hf O O O Hf Hf O O Hf Hf O O Sn O O Dy O O O O Dy O O Dy O Dy O Sn O O Dy O Dy", "tags": "011100101001001010101011100101000010110010110100011001110010010011011101122211221122222221111111222122221222111221111121211112221121122121222111111111111111111111111", "positions_angstrom": [[5.513, 0.102, 5.413], [9.891, 0.541, 9.778], [10.494, 6.769, 12.114], [8.013, 6.422, 11.692], [1.048, 9.253, 6.176], [4.401, 6.578, 8.301], [4.331, 3.75, 9.51], [0.268, 1.223, 5.372], [6.0, 3.168, 13.814], [9.171, 1.807, 7.358], [7.974, 6.078, 5.244], [4.886, 4.276, 13.353], [6.774, 4.021, 6.222], [9.333, 6.546, 7.985], [10.341, 0.115, 12.453], [2.059, 8.61, 8.49], [9.27, 8.739, 10.864], [5.366, 3.629, 8.304], [9.474, 6.507, 9.571], [2.837, 3.448, 8.863], [5.029, 7.748, 9.323], [8.251, 4.642, 6.022], [5.697, 5.326, 12.43], [6.54, 7.64, 13.431], [4.008, 5.031, 10.437], [6.03, 10.327, 8.427], [4.247, 4.987, 6.259], [6.302, 0.288, 9.925], [10.263, 1.562, 8.51], [2.334, 8.382, 10.023], [8.074, 7.434, 7.431], [4.642, 2.486, 6.005], [9.298, 1.867, 5.738], [9.106, 3.44, 5.3], [2.468, 1.057, 13.401], [2.879, 0.58, 5.912], [5.834, 1.364, 11.012], [2.632, 5.612, 11.153], [4.71, 0.629, 7.886], [7.489, 8.835, 5.317], [4.612, 0.895, 12.048], [4.408, 0.924, 6.296], [2.062, 6.825, 10.255], [3.218, 1.84, 12.257], [7.22, 0.104, 7.373], [6.483, 6.698, 12.065], [5.75, 8.758, 8.19], [9.016, 5.047, 7.412], [2.831, 7.26, 6.356], [2.291, 1.938, 10.921], [1.386, 9.387, 10.856], [1.318, 0.357, 6.292], [1.547, 7.996, 7.083], [1.69, 3.164, 9.995], [2.854, 6.107, 12.641], [1.515, 4.418, 10.989], [7.268, 7.373, 5.997], [4.265, 6.544, 6.679], [7.075, 1.41, 12.057], [5.257, 3.793, 6.691], [1.049, 0.831, 7.829], [6.97, 7.374, 15.043], [5.643, 7.14, 6.037], [7.098, 10.354, 5.762], [5.153, 2.705, 10.473], [3.926, 8.655, 10.141], [0.276, 7.023, 7.365], [10.337, 9.962, 10.958], [8.376, 8.069, 15.614], [0.273, 2.892, 9.279], [8.124, 0.929, 5.1], [9.345, 7.103, 11.084], [0.309, 4.524, 18.195], [0.328, 1.908, 23.47], [0.329, 7.162, 23.468], [5.581, 3.061, 23.891], [7.098, 5.814, 15.327], [9.153, 8.327, 17.422], [9.082, 8.312, 23.892], [9.08, 9.747, 22.364], [3.778, 0.258, 19.646], [3.877, 4.792, 18.23], [2.074, 8.31, 23.894], [7.328, 7.164, 23.473], [7.328, 0.658, 21.883], [3.828, 0.658, 21.881], [2.079, 4.496, 22.371], [5.579, 8.312, 23.9], [9.079, 5.87, 23.841], [5.57, 4.792, 20.268], [10.469, 2.143, 19.359], [2.452, 3.068, 16.663], [3.179, 5.016, 16.198], [1.183, 10.389, 14.328], [0.445, 0.232, 19.558], [3.03, 6.98, 16.45], [7.332, 3.384, 22.076], [3.829, 5.909, 21.886], [0.332, 5.901, 21.888], [5.382, 0.366, 18.097], [0.33, 3.375, 22.079], [3.828, 7.16, 23.472], [5.576, 0.62, 23.838], [2.078, 9.745, 22.363], [4.168, 2.27, 19.47], [0.329, 8.625, 22.07], [2.081, 5.868, 23.842], [5.58, 4.501, 22.367], [5.458, 2.981, 16.747], [7.228, 0.254, 19.633], [7.741, 1.312, 14.773], [5.578, 9.749, 22.368], [9.082, 4.499, 22.37], [1.906, 8.485, 16.987], [5.575, 7.163, 19.125], [2.131, 7.149, 19.284], [5.619, 3.378, 18.638], [5.573, 9.818, 20.299], [2.077, 3.057, 23.899], [7.476, 9.306, 18.182], [3.829, 3.383, 22.082], [4.381, 4.944, 14.711], [3.556, 9.176, 18.125], [3.731, 6.096, 19.764], [7.316, 2.222, 19.254], [9.078, 0.618, 23.836], [3.83, 8.632, 22.083], [0.328, 0.651, 21.884], [1.432, 5.042, 15.251], [9.06, 10.114, 20.196], [7.328, 5.91, 21.888], [9.043, 4.772, 20.249], [5.501, 8.768, 17.772], [9.079, 3.06, 23.896], [5.577, 5.87, 23.841], [9.265, 3.706, 14.273], [7.329, 1.914, 23.466], [0.366, 6.138, 19.349], [7.328, 8.632, 22.082], [2.077, 0.615, 23.835], [3.828, 1.91, 23.467], [7.253, 6.051, 19.75], [2.07, 9.813, 20.335], [7.284, 4.71, 18.277], [6.046, 1.14, 13.873], [8.892, 7.115, 19.126], [0.081, 9.685, 17.846], [1.136, 6.607, 13.833], [3.701, 3.328, 12.709], [2.188, 0.991, 18.549], [5.914, 7.252, 10.6], [0.046, 1.317, 14.894], [3.832, 1.241, 16.601], [0.967, 8.454, 14.969], [0.31, 7.151, 17.488], [7.367, 3.752, 15.573], [2.256, 10.304, 16.015], [2.056, 3.145, 18.847], [8.923, 2.953, 16.916], [9.004, 3.398, 18.787], [5.834, 8.088, 15.999], [2.101, 4.804, 20.278], [0.25, 3.305, 15.814], [4.758, 0.312, 14.957], [9.115, 1.854, 13.263]]}, "structure_after_r2SCAN": {"cell_angstrom": [10.5, 10.5, 29.0], "elements": "O O O O O O Si O O O O Si O Si O O O O O O Si Si O O O Si O O Si Si O O Si O O O Si Si O O O Si O Si O Si O O O O O Si Si Si O O Si Si O Si O Si O Si O O O Si O O O Si O Hf Hf O O Hf O Hf Hf O O Hf O O Hf O O O O O Hf Hf Hf O O O O O O Hf O Hf O O O Hf O Hf O Hf Hf Hf O O Hf O O O O O O Hf O O O O O O O O Hf O O O Hf Hf O O Hf Hf O O Sn O O Dy O O O O Dy O O Dy O Dy O Sn O O Dy O Dy", "tags": "011100101001001010101011100101000010110010110100011001110010010011011101122211221122222221111111222122221222111221111121211112221121122121222111111111111111111111111", "positions_angstrom": [[5.513, 0.102, 5.413], [9.865, 0.556, 9.768], [10.449, 6.77, 12.111], [7.948, 6.47, 11.722], [1.048, 9.253, 6.176], [4.401, 6.578, 8.301], [4.323, 3.747, 9.504], [0.268, 1.223, 5.372], [5.739, 3.115, 13.787], [9.171, 1.807, 7.358], [7.974, 6.078, 5.244], [4.705, 4.303, 13.305], [6.774, 4.021, 6.222], [9.333, 6.546, 7.985], [10.213, 0.142, 12.432], [2.059, 8.61, 8.49], [9.237, 8.74, 10.84], [5.366, 3.629, 8.304], [9.428, 6.5, 9.577], [2.837, 3.448, 8.863], [5.003, 7.762, 9.312], [8.251, 4.642, 6.022], [5.642, 5.299, 12.435], [6.344, 7.676, 13.385], [3.999, 5.043, 10.408], [6.03, 10.327, 8.427], [4.247, 4.987, 6.259], [6.218, 0.261, 9.95], [10.263, 1.562, 8.51], [2.318, 8.426, 10.029], [8.074, 7.434, 7.431], [4.642, 2.486, 6.005], [9.298, 1.867, 5.738], [9.106, 3.44, 5.3], [2.273, 1.18, 13.463], [2.879, 0.58, 5.912], [5.663, 1.299, 11.038], [2.622, 5.628, 11.11], [4.71, 0.629, 7.886], [7.489, 8.835, 5.317], [4.382, 0.883, 12.028], [4.408, 0.924, 6.296], [2.054, 6.871, 10.264], [3.027, 1.871, 12.254], [7.22, 0.104, 7.373], [6.395, 6.693, 12.056], [5.75, 8.758, 8.19], [9.016, 5.047, 7.412], [2.831, 7.26, 6.356], [2.125, 1.944, 10.906], [1.345, 9.418, 10.86], [1.318, 0.357, 6.292], [1.547, 7.996, 7.083], [1.645, 3.197, 9.956], [2.875, 6.098, 12.603], [1.483, 4.47, 10.919], [7.268, 7.373, 5.997], [4.265, 6.544, 6.679], [6.852, 1.283, 12.135], [5.257, 3.793, 6.691], [1.049, 0.831, 7.829], [6.727, 7.405, 14.998], [5.643, 7.14, 6.037], [7.098, 10.354, 5.762], [5.086, 2.674, 10.477], [3.913, 8.696, 10.132], [0.276, 7.023, 7.365], [10.285, 9.974, 10.947], [8.059, 8.208, 15.574], [0.244, 2.928, 9.218], [8.124, 0.929, 5.1], [9.292, 7.108, 11.087], [-0.062, 4.554, 18.119], [-0.093, 1.953, 23.404], [-0.092, 7.208, 23.402], [5.16, 3.106, 23.826], [6.972, 5.858, 15.258], [8.789, 8.376, 17.399], [8.661, 8.358, 23.827], [8.658, 9.793, 22.298], [3.37, 0.264, 19.582], [3.496, 4.824, 18.184], [1.652, 8.356, 23.828], [6.907, 7.21, 23.407], [6.907, 0.704, 21.818], [3.406, 0.704, 21.815], [1.657, 4.542, 22.305], [5.158, 8.357, 23.835], [8.658, 5.916, 23.776], [5.167, 4.83, 20.206], [10.093, 2.198, 19.306], [2.121, 3.089, 16.626], [2.933, 4.974, 16.119], [0.95, 10.444, 14.298], [0.044, 0.281, 19.5], [2.655, 6.952, 16.332], [6.911, 3.43, 22.011], [3.407, 5.955, 21.82], [-0.09, 5.947, 21.823], [5.019, 0.386, 18.034], [-0.091, 3.421, 22.013], [3.407, 7.206, 23.407], [5.154, 0.666, 23.772], [1.656, 9.791, 22.297], [3.797, 2.282, 19.379], [-0.093, 8.671, 22.004], [1.66, 5.914, 23.777], [5.159, 4.546, 22.301], [5.053, 3.059, 16.684], [6.808, 0.286, 19.563], [7.469, 1.309, 14.838], [5.157, 9.794, 22.303], [8.661, 4.544, 22.304], [1.557, 8.473, 16.929], [5.184, 7.184, 19.045], [1.744, 7.189, 19.176], [5.225, 3.433, 18.584], [5.165, 9.848, 20.242], [1.655, 3.103, 23.833], [7.076, 9.312, 18.14], [3.408, 3.429, 22.016], [4.216, 4.958, 14.684], [3.199, 9.173, 18.084], [3.332, 6.143, 19.703], [6.93, 2.252, 19.172], [8.656, 0.663, 23.771], [3.408, 8.678, 22.018], [-0.093, 0.697, 21.819], [1.236, 4.979, 15.078], [8.651, 10.166, 20.122], [6.906, 5.956, 21.823], [8.636, 4.791, 20.182], [5.138, 8.775, 17.681], [8.658, 3.105, 23.83], [5.156, 5.915, 23.775], [8.939, 3.677, 14.224], [6.908, 1.96, 23.4], [-0.02, 6.161, 19.269], [6.906, 8.678, 22.016], [1.656, 0.661, 23.769], [3.406, 1.956, 23.401], [6.859, 6.088, 19.685], [1.655, 9.842, 20.271], [6.897, 4.744, 18.211], [5.794, 1.085, 13.926], [8.514, 7.144, 19.094], [-0.275, 9.713, 17.801], [1.155, 6.671, 13.794], [3.518, 3.376, 12.632], [1.799, 1.023, 18.496], [5.856, 7.232, 10.587], [-0.213, 1.343, 14.879], [3.495, 1.268, 16.567], [0.708, 8.498, 14.903], [-0.083, 7.17, 17.414], [7.046, 3.779, 15.531], [1.959, 10.311, 16.014], [1.685, 3.179, 18.779], [8.589, 2.976, 16.861], [8.619, 3.425, 18.722], [5.521, 7.999, 15.952], [1.695, 4.864, 20.208], [-0.073, 3.358, 15.751], [4.491, 0.25, 14.985], [8.831, 1.809, 13.278]]}, "notes_on_the_results": {"known_limit": "Where our DFT code holds a lanthanide's 4f shell in the core, it uses pslibrary's PAW files with an added f projector. That projector was set by agreement with VASP, so a repeat in VASP isn't wholly independent. "}, "run_times": ["melt and quench of 2 cells with the learned potential PET-MAD, 64 runs (165 atoms): 2,145 to 5,283 s each on 4 vCPUs (AMD EPYC, Intel Xeon).", "r²SCAN relaxation in our DFT code, 126 runs (165 atoms): 118 to 1,327 s each on 16 vCPUs (AMD EPYC, Intel Xeon).", "HSE06 single point in our DFT code, 4 runs (165 atoms): 868 to 1,175 s each on 16 vCPUs (AMD EPYC, Intel Xeon)."]}